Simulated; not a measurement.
{"film": "amorphous InGaZnO₄ of low density (5.53 g/cm³)", "defect": "none", "method": "Plane-wave PAW DFT in VASP 6.6.1, with the potentials In_d, Ga_d_GW, Zn, O and H, at 450 eV, in a periodic amorphous cell of about 72 metal atoms, made self-consistent at the one k-point (¼, ¼, ¼). Each run begins with a rough one in PBEsol, which in a charged cell gives a BRMIX warning, as it starts from neutral atoms. Every run is a single point at a structure that r²SCAN relaxed in our DFT code, in a cell that a learned potential had quenched. r²SCAN and LAK are meta-GGAs, and HSE06 is a screened hybrid. A quadrupole coupling, as NMR sees it, is C_Q = eQV_zz/h, where V_zz is the largest principal value in size of the electric field gradient at the nucleus, with the atoms at rest and no spin. η is that tensor's asymmetry, from 0 to 1, and near 1 the sign of C_Q means little. Q is 2.85783 for ²H, −25.58 for ¹⁷O, 772 for ¹¹⁵In, 107 for ⁷¹Ga and 122 for ⁶⁷Zn, in mb (Pyykkö, Mol. Phys. 116, 1328, 2018), the last good to 8%. The cores are frozen, so their polarisation is left out. Semicore r²SCAN frees the s and p shells under the metals' d shells, with their _sv_GW potentials at 520 eV. In, Ga and Zn count as bonded to O within 2.65, 2.35 and 2.5 Å, and to H within 2.45, 2.2 and 2.25, and H to O within 1.3.", "film's_making": "The film is modelled by 8 cubic, periodic and stoichiometric cells of 168 atoms, with no surface and no hydrogen of their own. A learned potential cooled each from a melt, at 10 K/ps from 1,900 to 700 K, in a swollen box that it then released, which left it less dense, with wider voids. r²SCAN relaxed the cells to zero pressure, though a cube keeps a shear stress of about 1 GPa, and aged them: it put a vacancy (neutral, and +2) or a proton at each O, or a hydride beside each metal atom, relaxed, undid that and relaxed again, and kept any form that was over 0.04 eV lower with no O–O or metal–metal bond. A wider search can still find lower ones. A sputtered or ALD film isn't made so, and its structure may differ.", "known_errors": "Against PySCF's r²SCAN with all electrons in 11 small molecules, the gradients at In, Ga and Zn were on average 10 to 12% too small with the usual potentials, and 2 to 4% with semicore ones, which free the next s and p shells. With either they were about 4% too small at O, and 3% too large at H. In four cells of amorphous InGaZnO₄, semicore potentials raised In's by 10%, Ga's by 9% and Zn's by 4%. No value here is corrected for that. In five defects' cells with the usual potentials, a cutoff of 600 eV or four k-points moved an element's in r²SCAN by under 1% on average. No larger cell was tried, and no second code has repeated a film.", "lab_check": "Against seven measured couplings of Zn, Ga and O in crystalline oxides and hydroxides, r²SCAN's median miss was 20%, which misses our bar of 15%, LAK's 20% and HSE06's 18%. r²SCAN's were 20 to 26% too small at three Ga, 43% at the one Zn, and up to 17% too large at three O. With semicore potentials, which we tried afterwards, its median miss was 18%. We found none at In or H, or in a film.", "series": "Quadrupole couplings: perfect cells of amorphous InGaZnO₄ of low density (5.53 g/cm³)", "cell": {"name": "cell 3", "atoms": "In24 Ga24 Zn24 O96", "side_Å": 13.13, "film's_density_g/cm³": 5.53}, "¹¹⁵In": {"columns": "the atom (and its neighbours), its shortest and longest bonds in Å, C_Q in MHz in r²SCAN, LAK, HSE06 and semicore r²SCAN, and η in r²SCAN", "rows": ["0 (4 O) 2.05 2.11 -137 -135 -148 -155 0.54", "1 (5 O) 2.05 2.38 152 149 159 167 0.67", "2 (5 O) 2.07 2.22 -119 -118 -126 -130 0.64", "3 (6 O) 2.08 2.43 284 281 298 307 0.66", "4 (6 O) 2.08 2.60 144 143 151 163 0.81", "5 (6 O) 2.11 2.23 197 193 207 208 0.51", "6 (6 O) 2.10 2.28 73 72 78 78 0.60", "7 (6 O) 2.06 2.37 142 140 149 142 0.85", "8 (6 O) 2.08 2.35 -128 -128 -136 -153 0.98", "9 (5 O) 2.09 2.17 -166 -164 -176 -177 0.64", "10 (5 O) 2.00 2.61 374 368 392 407 0.96", "11 (6 O) 2.06 2.26 171 168 180 181 0.29", "12 (6 O) 2.12 2.24 -120 -118 -129 -121 0.70", "13 (6 O) 2.05 2.32 225 223 237 245 0.73", "14 (5 O) 2.09 2.19 -139 -137 -152 -162 0.26", "15 (6 O) 2.11 2.31 131 129 138 145 0.21", "16 (6 O) 2.06 2.43 -200 -198 -208 -210 0.29", "17 (6 O) 2.10 2.40 181 179 189 193 0.70", "18 (6 O) 2.09 2.29 -231 -229 -242 -240 0.88", "19 (4 O) 2.04 2.13 -200 -196 -212 -222 0.67", "20 (5 O) 2.05 2.22 150 148 157 168 0.82", "21 (5 O) 2.07 2.19 196 194 205 217 0.27", "22 (5 O) 2.09 2.15 347 341 367 390 0.18", "23 (5 O) 2.07 2.21 311 309 326 331 0.66"], "mean_size_of_C_Q_MHz": {"all": {"r²SCAN": 188, "LAK": 186, "HSE06": 198, "semicore r²SCAN": 205}, "the 9 with 5 O": {"r²SCAN": 217, "LAK": 214, "HSE06": 229, "semicore r²SCAN": 239}, "the 13 with 6 O": {"r²SCAN": 171, "LAK": 169, "HSE06": 180, "semicore r²SCAN": 183}}}, "⁷¹Ga": {"columns": "the atom (and its neighbours), its shortest and longest bonds in Å, C_Q in MHz in r²SCAN, LAK, HSE06 and semicore r²SCAN, and η in r²SCAN", "rows": ["24 (5 O) 1.88 2.00 -10.4 -10.5 -10.9 -11.2 0.97", "25 (4 O) 1.84 1.85 12.2 12.2 12.5 13.6 0.03", "26 (4 O) 1.80 1.87 13.9 13.8 14.4 15.1 0.41", "27 (5 O) 1.85 2.14 10.5 10.6 11.0 10.9 0.73", "28 (4 O) 1.79 1.90 -16.7 -16.5 -17.6 -18.5 0.78", "29 (4 O) 1.81 1.87 17.4 17.3 18.0 18.7 0.69", "30 (4 O) 1.84 1.88 12.0 12.0 12.4 13.2 0.75", "31 (4 O) 1.80 1.96 17.6 17.8 18.3 19.5 0.72", "32 (4 O) 1.83 1.88 12.1 12.0 12.7 -13.4 0.99", "33 (4 O) 1.83 1.93 -15.7 -15.6 -16.4 -17.4 0.98", "34 (4 O) 1.83 1.86 16.3 16.3 17.0 17.6 0.65", "35 (5 O) 1.86 2.13 15.8 16.0 16.3 17.0 0.26", "36 (4 O) 1.78 1.88 23.3 23.3 24.1 25.2 0.90", "37 (4 O) 1.79 1.87 -16.9 -16.9 -17.8 -18.4 0.49", "38 (4 O) 1.81 1.93 -24.1 -24.3 -25.3 -26.5 0.47", "39 (4 O) 1.82 1.85 11.5 11.5 12.1 12.4 0.75", "40 (4 O) 1.77 1.89 -22.4 -22.4 -23.5 -24.2 0.64", "41 (4 O) 1.82 1.86 22.1 22.0 22.9 24.1 0.36", "42 (5 O) 1.86 2.29 -24.6 -24.9 -25.6 -26.7 0.61", "43 (5 O) 1.89 2.14 11.8 11.7 12.2 12.6 0.62", "44 (4 O) 1.83 1.94 22.7 22.7 23.5 24.2 0.61", "45 (4 O) 1.83 1.85 -7.4 -7.3 -7.6 -8.8 0.57", "46 (4 O) 1.84 1.90 -15.8 -15.9 -16.4 -17.5 0.42", "47 (4 O) 1.82 1.88 -11.2 -11.2 -11.6 -12.4 0.82"], "mean_size_of_C_Q_MHz": {"all": {"r²SCAN": 16.0, "LAK": 16.0, "HSE06": 16.7, "semicore r²SCAN": 17.5}, "the 19 with 4 O": {"r²SCAN": 16.4, "LAK": 16.4, "HSE06": 17.1, "semicore r²SCAN": 17.9}, "the 5 with 5 O": {"r²SCAN": 14.6, "LAK": 14.7, "HSE06": 15.2, "semicore r²SCAN": 15.7}}}, "⁶⁷Zn": {"columns": "the atom (and its neighbours), its shortest and longest bonds in Å, C_Q in MHz in r²SCAN, LAK, HSE06 and semicore r²SCAN, and η in r²SCAN", "rows": ["48 (5 O) 1.86 2.47 -37.8 -38.1 -39.7 -39.5 0.62", "49 (4 O) 1.91 2.12 22.8 23.3 23.4 22.8 0.45", "50 (4 O) 1.87 2.13 24.1 24.6 24.6 24.4 0.66", "51 (4 O) 1.89 2.06 -26.1 -26.2 -27.6 -26.7 0.06", "52 (5 O) 1.88 2.47 21.3 21.8 21.9 21.5 0.63", "53 (4 O) 1.87 2.04 28.6 28.9 29.1 29.4 0.70", "54 (4 O) 1.91 2.11 22.0 22.2 22.4 22.7 0.92", "55 (3 O) 1.81 2.04 53.2 53.7 54.1 55.7 0.81", "56 (4 O) 1.91 2.09 28.0 28.5 28.4 28.7 0.97", "57 (5 O) 1.92 2.35 15.3 15.7 15.7 15.7 0.65", "58 (4 O) 1.97 2.05 23.2 23.6 23.6 24.6 0.53", "59 (4 O) 1.99 2.11 -11.6 -11.9 -12.0 -11.9 0.87", "60 (3 O) 1.87 1.93 52.8 53.8 53.4 54.3 0.32", "61 (3 O) 1.79 1.93 51.6 52.2 52.8 52.8 0.76", "62 (4 O) 1.84 2.12 -30.5 -30.7 -32.2 -30.9 0.50", "63 (4 O) 1.92 2.03 -14.8 -15.0 -15.3 14.1 0.91", "64 (5 O) 1.91 2.16 -9.0 -9.2 -9.7 -9.1 0.38", "65 (4 O) 1.91 2.03 -22.9 -23.2 -24.0 -24.1 0.51", "66 (4 O) 1.89 2.03 -19.8 -20.0 -20.7 -20.3 0.28", "67 (4 O) 1.84 2.15 -35.8 -35.9 -38.1 -37.3 0.53", "68 (4 O) 1.86 2.06 -28.0 -28.2 -29.2 -28.6 0.48", "69 (4 O) 1.92 2.09 22.8 23.1 23.1 23.9 0.49", "70 (4 O) 1.94 2.09 20.5 21.0 21.2 21.2 0.60", "71 (4 O) 1.93 2.10 21.2 21.5 21.6 22.0 0.33"], "mean_size_of_C_Q_MHz": {"all": {"r²SCAN": 26.8, "LAK": 27.2, "HSE06": 27.7, "semicore r²SCAN": 27.6}, "the 3 with 3 O": {"r²SCAN": 52.5, "LAK": 53.2, "HSE06": 53.4, "semicore r²SCAN": 54.3}, "the 17 with 4 O": {"r²SCAN": 23.7, "LAK": 24.0, "HSE06": 24.5, "semicore r²SCAN": 24.3}, "the 4 with 5 O": {"r²SCAN": 20.9, "LAK": 21.2, "HSE06": 21.8, "semicore r²SCAN": 21.5}}}, "¹⁷O": {"columns": "the atom (and its neighbours), its shortest and longest bonds in Å, C_Q in MHz in r²SCAN, LAK, HSE06 and semicore r²SCAN, and η in r²SCAN", "rows": ["72 (In3Ga) 2.00 2.26 -2.58 -2.42 -2.70 -2.57 0.19", "73 (In2Zn) 1.86 2.12 4.19 3.88 4.37 4.20 0.17", "74 (In2Zn) 1.84 2.14 4.97 4.61 5.22 4.97 0.31", "75 (InGaZn) 1.83 2.23 -3.38 -3.16 -3.51 -3.39 0.61", "76 (Ga2Zn) 1.83 2.02 3.72 3.41 3.89 3.73 0.70", "77 (In3Ga) 1.92 2.27 1.43 1.41 1.48 1.41 0.42", "78 (InZn3) 1.93 2.10 1.93 1.80 2.00 1.91 0.37", "79 (InGa2) 1.86 2.06 4.32 3.99 4.54 4.33 0.34", "80 (Ga2Zn) 1.83 1.93 4.79 4.40 5.00 4.80 0.66", "81 (In4) 2.13 2.43 3.34 3.17 3.45 3.34 0.65", "82 (InGa2) 1.85 2.20 5.52 5.16 5.76 5.53 0.31", "83 (In2Zn2) 1.92 2.23 -1.33 -1.27 -1.37 -1.33 0.57", "84 (In3Ga) 1.81 2.38 -3.73 -3.58 -3.85 -3.73 0.38", "85 (InGa2) 1.85 2.21 4.27 4.02 4.45 4.28 0.39", "86 (Ga2) 1.79 1.80 -6.27 -5.92 -6.50 -6.29 0.42", "87 (In3) 2.00 2.10 6.16 5.61 6.49 6.14 0.44", "88 (InGaZn) 1.83 2.06 5.47 5.02 5.69 5.46 0.54", "89 (In3) 2.04 2.19 4.94 4.61 5.20 4.93 0.89", "90 (In2Ga) 1.81 2.11 3.62 3.28 3.80 3.63 0.67", "91 (Ga2Zn) 1.86 1.92 4.72 4.42 4.87 4.74 0.28", "92 (Ga2Zn2) 1.84 2.47 -4.14 -3.91 -4.33 -4.16 0.87", "93 (InZn2) 1.84 2.11 4.27 3.97 4.44 4.27 0.48", "94 (In2Ga) 1.88 2.16 4.79 4.52 4.98 4.79 0.27", "95 (Ga2Zn2) 1.86 2.29 -2.27 -2.10 -2.40 -2.29 0.74", "96 (GaZn2) 1.77 1.99 -4.83 -4.46 -5.06 -4.85 0.99", "97 (GaZn2) 1.84 1.91 4.76 4.44 4.92 4.77 0.73", "98 (GaZn3) 1.89 2.20 -1.75 -1.66 -1.79 -1.75 0.53", "99 (In2Zn) 1.93 2.11 5.22 4.85 5.46 5.21 0.38", "100 (GaZn2) 1.84 1.91 5.06 4.73 5.24 5.07 0.42", "101 (Ga2Zn) 1.87 1.97 4.83 4.61 4.94 4.84 0.35", "102 (InGaZn2) 1.85 2.14 -2.04 -1.89 -2.18 -2.05 0.76", "103 (InGa2) 1.80 2.17 4.36 3.93 4.62 4.37 0.37", "104 (InGaZn) 1.82 2.09 4.78 4.49 4.95 4.77 0.72", "105 (In2GaZn) 1.86 2.22 -3.35 -3.21 -3.53 -3.36 0.89", "106 (In2Zn2) 2.04 2.19 3.03 2.85 3.22 3.02 0.67", "107 (Ga3) 1.85 1.93 5.99 5.60 6.18 6.00 0.31", "108 (In2Ga) 1.86 2.15 5.04 4.57 5.33 5.06 0.93", "109 (In3Zn) 2.09 2.16 -2.88 -2.66 -3.07 -2.87 0.39", "110 (In2GaZn) 1.88 2.41 2.90 2.59 3.05 2.90 0.24", "111 (InGa2) 1.85 2.15 5.47 5.06 5.70 5.48 0.42", "112 (Ga2Zn) 1.87 2.03 4.38 3.97 4.63 4.40 0.24", "113 (In3Zn) 1.97 2.27 1.41 1.33 1.48 1.40 0.86", "114 (GaZn3) 1.96 2.11 1.78 1.65 1.86 1.77 0.68", "115 (InZn3) 1.92 2.29 -1.81 -1.68 -1.88 -1.81 0.23", "116 (GaZn2) 1.85 1.97 4.89 4.57 4.98 4.89 0.26", "117 (InGaZn2) 1.89 2.17 2.53 2.39 2.62 2.54 0.66", "118 (InGaZn2) 1.84 2.15 2.65 2.55 2.75 2.65 0.90", "119 (In4) 2.07 2.32 2.40 2.22 2.51 2.39 0.96", "120 (Ga3) 1.84 1.97 4.41 4.14 4.57 4.42 0.63", "121 (In2Zn2) 1.97 2.21 -1.26 -1.05 -1.45 -1.25 0.59", "122 (InGaZn) 1.85 2.14 5.25 4.90 5.47 5.25 0.18", "123 (InGa2) 1.86 2.19 5.27 4.95 5.47 5.28 0.40", "124 (In2Ga) 1.85 2.09 6.22 5.83 6.44 6.22 0.56", "125 (InGa2) 1.83 2.19 4.90 4.53 5.12 4.92 0.23", "126 (In2Ga) 1.83 2.16 5.69 5.27 5.97 5.69 0.14", "127 (GaZn2) 1.79 1.99 4.90 4.42 5.08 4.90 0.70", "128 (Ga2Zn2) 1.82 2.09 -2.69 -2.58 -2.81 -2.71 0.99", "129 (Ga2Zn3) 1.86 2.35 1.04 0.90 1.11 1.05 0.59", "130 (In3Zn) 2.12 2.22 -1.99 -1.86 -2.10 -1.98 0.87", "131 (GaZn2) 1.83 1.98 -4.51 -4.24 -4.68 -4.52 0.88", "132 (InGaZn2) 1.94 2.17 2.28 2.23 -2.43 2.29 0.99", "133 (In2Zn2) 2.04 2.10 4.52 4.31 4.70 4.50 0.06", "134 (In3Ga) 1.95 2.19 -2.41 -2.37 -2.41 -2.40 0.34", "135 (InGaZn) 1.83 2.18 4.46 4.10 4.69 4.47 0.44", "136 (In3Zn) 1.94 2.61 5.28 4.91 5.49 5.26 0.36", "137 (InZn3) 1.92 2.12 1.42 1.39 1.47 1.42 0.90", "138 (InGa2Zn) 1.85 2.60 -3.27 -3.10 -3.42 -3.29 0.33", "139 (In3Zn) 2.10 2.18 -3.12 -2.92 -3.33 -3.09 0.92", "140 (In3Ga) 1.89 2.26 2.14 2.03 2.17 2.14 0.76", "141 (InGaZn) 1.84 2.10 5.58 5.05 5.83 5.57 0.48", "142 (In3) 2.05 2.11 5.06 4.54 5.38 5.04 0.17", "143 (Ga2Zn) 1.83 2.09 4.00 3.54 4.23 4.02 0.70", "144 (Ga2Zn) 1.84 1.93 6.09 5.65 6.31 6.10 0.67", "145 (InGaZn) 1.86 2.05 4.85 4.32 5.09 4.85 0.62", "146 (In2Zn) 1.79 2.12 4.84 4.47 5.06 4.85 0.10", "147 (InGa2Zn) 1.88 2.16 2.25 2.05 2.38 2.25 0.58", "148 (InGa2) 1.86 2.13 6.43 5.97 6.66 6.44 0.20", "149 (In2Ga) 1.84 2.10 6.00 5.52 6.29 6.01 0.22", "150 (In3Ga) 1.84 2.35 -3.52 -3.43 -3.61 -3.53 0.70", "151 (In3) 2.06 2.18 4.09 3.68 4.39 4.10 0.39", "152 (In2GaZn) 1.85 2.47 5.05 4.82 5.24 5.05 0.41", "153 (In3) 2.09 2.16 3.17 2.96 3.30 3.17 0.30", "154 (InZn2) 1.91 2.05 5.05 4.65 5.22 5.04 0.74", "155 (In2Ga2) 1.88 2.34 1.65 1.60 -1.69 1.66 0.98", "156 (InGaZn2) 1.93 2.24 -2.73 -2.55 -2.79 -2.75 0.84", "157 (InGa2) 1.88 2.11 6.09 5.71 6.32 6.11 0.21", "158 (In3Ga) 1.78 2.43 -3.46 -3.32 -3.54 -3.46 0.04", "159 (InGaZn) 1.85 2.10 5.53 5.05 5.76 5.54 0.31", "160 (GaZn3) 1.90 2.08 1.67 1.60 1.74 1.68 0.50", "161 (In3) 2.05 2.13 3.14 2.86 3.35 3.14 0.43", "162 (InGa2) 1.83 2.22 4.62 4.22 4.89 4.64 0.36", "163 (InGaZn2) 1.88 2.37 -3.86 -3.68 -4.04 -3.88 0.97", "164 (GaZn2) 1.83 1.91 4.63 4.26 4.83 4.63 0.72", "165 (InGa2) 1.84 2.18 5.66 5.25 5.88 5.68 0.40", "166 (InGa2Zn) 1.85 2.28 -2.18 -2.04 -2.26 -2.20 0.66", "167 (GaZn2) 1.81 1.95 5.04 4.62 5.21 5.06 0.44"], "mean_size_of_C_Q_MHz": {"all": {"r²SCAN": 3.93, "LAK": 3.66, "HSE06": 4.1, "semicore r²SCAN": 3.94}, "the 54 with 3 metals": {"r²SCAN": 4.89, "LAK": 4.52, "HSE06": 5.11, "semicore r²SCAN": 4.9}, "the 40 with 4 metals": {"r²SCAN": 2.65, "LAK": 2.5, "HSE06": 2.76, "semicore r²SCAN": 2.65}}}, "run_times": ["r²SCAN ground state, with core levels and field gradients, in VASP (168 atoms): 896 s on 16 vCPUs (AMD EPYC).", "LAK ground state, with core levels and field gradients, in VASP (168 atoms): 662 s on 16 vCPUs (AMD EPYC).", "HSE06 ground state, with core levels and field gradients, in VASP (168 atoms): 2,211 s on 16 vCPUs (Intel Xeon).", "semicore r²SCAN ground state, with core levels and field gradients, in VASP (168 atoms): 2,857 s on 16 vCPUs (Intel Xeon)."]}